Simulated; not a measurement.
{"formula": "MgIr2O6", "space_group": "P4_2/mnm", "property": "plasma frequency and Fermi velocity", "method": {"name": "r²SCAN", "program": "The DFT code and BoltzTraP2 26.3.1", "known_error": "In our tests on 28 metals, its plasma frequencies missed the measured ones by 13% in the median and were mostly too high, most of all in the magnets Fe and FeSn, at 1.7 and 2.6 times the measured."}, "notes": ["BoltzTraP2 interpolated the bands from 264 irreducible k-points. The sums over the Fermi surface are at 300 K, without spin–orbit coupling. The plasma frequency is Drude's, unscreened. All electrons are taken to have one mean free path λ, which isn't calculated. Correlations that make electrons heavier are left out.", "These are the figures of the magnetic order that is given, and can change much with that order.", "The remaining notes are on the crystal's structure and ground state.", "Without a U, r²SCAN can turn an insulating oxide or halide with moments into a metal.", "The magnetic orders were compared without spin–orbit coupling, which is strong on Ir, and can change which is lowest.", "r²SCAN can give a metal moments that are too large, or that the real one lacks, and can choose the wrong order."], "caution": "Some of these results are doubtful; see the notes after them.", "values": {"plasma_frequency_eV": 1.04, "rms_fermi_velocity_1e5_m_per_s": 1.47, "resistivity_times_mean_free_path_1e-16_ohm_m2": 77.0, "lowest_plasma_frequency_eV": 0.75, "highest_plasma_frequency_eV": 1.16, "resistivity_times_mean_free_path_along_best_axis_1e-16_ohm_m2": 69.8, "resistivity_times_mean_free_path_along_worst_axis_1e-16_ohm_m2": 97.3}, "structure": {"cell": {"a": 4.519, "c": 9.289}, "sites": [["Mg", "2a", 0, 0, 0], ["Ir", "4e", 0, 0, 0.3318], ["O", "4f", 0.3137, 0.3137, 0], ["O", "8j", 0.3008, 0.3008, 0.3306]], "relaxed_in": "r²SCAN", "starting_structure": "a guess, made by putting other elements into another crystal's structure, and relaxing or resizing it with learned potentials"}, "ground_state": {"method": "r²SCAN", "program": "dft", "energy_above_hull_meV_per_atom": 0, "magnetic_order": "antiferromagnetic"}, "notes_on_the_results": {"notes": ["The plasma frequency is 1.16 eV in the ab plane and 0.75 along c, with a root mean square of 1.04. On their own k-mesh, these sums have 0.20 states per eV and atom at the Fermi level.", "The resistivity times λ is 69.8 × 10⁻¹⁶ Ω m² in the ab plane and 97.3 along c, with a harmonic mean of 77.0.", "In this method it has few carriers, whose number rests on a slight overlap of the bands, so these figures are only rough.", "The remaining notes are on the crystal's structure and ground state.", "Spin–orbit coupling takes the ground state's density of states at the Fermi level from 0.22 to 0.16 per eV per atom.", "By the formula's charges, its Ir has four 5d electrons, and in an octahedron spin–orbit coupling usually leaves such an ion with no moment (J = 0). So the real crystal may well have no moments on Ir, and no order of them. In our tests K₂OsBr₆ and Ba₂YIrO₆ kept their moments even with the coupling, though both are really non-magnetic (Warzanowski et al., doi:10.1103/PhysRevB.108.125120, 2023; and Hammerath et al., arXiv:1707.06027, 2017).", "Spin–orbit coupling takes the ground state's largest spin moment from 0.38 to 0.14 μB."]}, "run_times": {"this_property": ["r²SCAN single point with band energies, 5 runs (18 atoms, 486 k-points, spin-polarised): from 27 s (bands at 50 k-points) to 69 s (bands at 320 k-points) on 16 vCPUs (AMD EPYC), summing to 4.5 min.", "BoltzTraP2, band interpolation and Boltzmann transport, 3 runs (18 atoms, 10 bands): from 3 s (50 irreducible k-points) to 5 s (264 irreducible k-points) on 4 vCPUs (AMD EPYC), summing to 12 s.", "Together these used 72 vCPU-minutes."]}}